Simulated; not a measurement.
{"formula": "Ni5Pt", "space_group": "P4/mmm", "property": "relaxed structure and formation energy", "method": {"name": "r²SCAN", "program": "dft", "known_error": "On magnetic metals in our tests, it missed measured formation enthalpies by 0.08 eV per atom and volumes by 2% on average. Its competing phases and elements may have used any of our builds. Put on one zero, their energies agreed within 0.13 meV per atom in nine of ten, but about one magnetic run in fifty ended in another state."}, "notes": ["A learned potential took the relaxation's first steps, and DFT finished it. No distortion of lower symmetry was looked for, except any that an order of spins or orbitals brings, so the crystal may be unstable against one.", "The values with spin–orbit coupling rest on a further run, with no atom moved and the spins started along c. All the others leave it out.", "The hull is built from a list of measured and predicted phases of these elements, in the same method. Most of those were relaxed by a learned potential and then loosely by DFT, which in a few left the potential's cell as it was.", "In our tests the cohesive energies of 22 transition metals missed by 0.4 eV per atom on average, and a compound carries its elements' errors in proportion.", "The states at the Fermi level are averaged over about 0.1 eV.", "A label such as Ni1 counts that element's sites, in the structure's order.", "The formation energy is relative to ferromagnetic fcc Ni and fcc Pt.", "r²SCAN can give a metal moments that are too large, or that the real one lacks, and can choose the wrong order."], "structure": {"cell": {"a": 2.585, "c": 10.311}, "sites": [["Ni", "1a", 0, 0, 0], ["Ni", "2g", 0, 0, 0.3171], ["Ni", "2h", 0.5, 0.5, 0.1587], ["Pt", "1d", 0.5, 0.5, 0.5]], "relaxed_in": "r²SCAN", "before_relaxation": {"source": "a calculated one from the Alexandria database", "space_group": "P4/mmm", "cell": {"a": 2.605, "c": 10.458}, "sites": [["Ni", "1a", 0, 0, 0], ["Ni", "2g", 0, 0, 0.3176], ["Ni", "2h", 0.5, 0.5, 0.1585], ["Pt", "1d", 0.5, 0.5, 0.5]]}}, "values": {"formation_energy_eV_per_atom": 0.003, "energy_above_hull_meV_per_atom": 62, "cohesive_energy_eV_per_atom": 4.82, "band_gap_eV": 0.0, "states_at_fermi_level_per_eV_per_atom": 1.3, "unenhanced_sommerfeld_coefficient_mJ_per_K2_per_mol_of_atoms": 3.06, "density_g_per_cm3": 11.77, "volume_Å3_per_atom": 11.49, "magnetic_order": "ferromagnetic", "kind_of_order_is_decided_in_this_method": true, "net_moment_μB_per_formula_unit": 4.07, "formation_energy_with_spin_orbit_eV_per_atom": 0.004, "band_gap_with_spin_orbit_eV": 0.0, "states_at_fermi_level_with_spin_orbit_per_eV_per_atom": 1.31, "dimensions_of_bonding": 3, "is_polar": false, "nearest_neighbours_Å": {"Ni–Ni": 2.45, "Pt–Pt": 2.59}, "neighbours": {"Ni1": "12 Ni (8 at 2.45 and 4 at 2.59 Å) [cuboctahedron]", "Ni2": "8 Ni (4 at 2.45 and 4 at 2.59 Å) and 4 Pt at 2.63 Å [cuboctahedron]", "Ni3": "12 Ni (8 at 2.45 and 4 at 2.59 Å) [cuboctahedron]", "Pt": "4 Pt at 2.59 Å and 8 Ni at 2.63 Å [cuboctahedron]"}, "lowest_mixture_of_other_formulas": [{"formula": "Ni3Pt", "space_group": "Pm-3m", "share_of_atoms": 0.667, "formation_energy_eV_per_atom": -0.09, "structure_is_from": "the Materials Project"}, {"formula": "Ni", "share_of_atoms": 0.333}], "energy_above_that_mixture_meV_per_atom": 62}, "notes_on_the_results": {"notes": ["Another structure of this formula, one from Alexandria in space group Cmmm, lies 55 meV per atom below the crystal. That structure has a formation energy of −0.052 eV per atom and 11.4 Å³ per atom, and is listed with 6 atoms in its primitive cell. On its own mesh of k-points, that structure's gap is zero in r²SCAN."]}, "run_times": {"relaxation_and_ground_state": ["The learned potential PET-OMat, first guess at the structure, which DFT may not use (6 atoms): 13 s on 4 vCPUs (AMD EPYC).", "r²SCAN single point, 20 runs: from 9 s (6 atoms, 676 k-points, light settings) to 51 s (12 atoms, 324 k-points, spin-polarised, light settings) on 4 vCPUs (AMD EPYC), summing to 8.7 min.", "r²SCAN single point, 12 runs (12 atoms, spin-polarised): from 15 s (324 k-points, light settings) to 38 s (392 k-points, light settings) on 16 vCPUs, summing to 4.5 min.", "r²SCAN relaxation, 6 runs (spin-polarised): from 10 s (6 atoms, 588 k-points, 5 steps) to 34 s (12 atoms, 288 k-points, 6 steps) on 16 vCPUs (AMD EPYC), summing to 1.9 min.", "r²SCAN single point (12 atoms, 324 k-points, spin-polarised, light settings): 2.4 min on 4 vCPUs (AMD EPYC).", "r²SCAN single point, 2 runs (12 atoms, 324 k-points, spin-polarised, light settings): 36 to 41 s each on 16 vCPUs (AMD EPYC).", "r²SCAN single point with band energies (6 atoms, 1,568 k-points, bands at 291 k-points, spin-polarised): 19 s on 16 vCPUs (AMD EPYC).", "r²SCAN single point with density of states (6 atoms, 363 k-points, 2,904-point k-mesh for the density of states, spin-polarised): 13 s on 4 vCPUs (AMD EPYC).", "r²SCAN+SOC single point with density of states (6 atoms, 363 k-points, 2,904-point k-mesh for the density of states): 26 s on 16 vCPUs (AMD EPYC).", "Together these used 3.0 vCPU-hours."]}}